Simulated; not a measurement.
{"formula": "Tl3La2ScS6", "space_group": "C2/m", "property": "Bader charges", "method": {"name": "r²SCAN+rVV10, with Bader's analysis of the density", "program": "our DFT code", "known_error": "In our tests on over 100 crystals, our DFT code's and VASP's mean charges of an element differed by 0.01 e in the median, and by about 0.3 e at most, in perchlorates, where our DFT code's match a calculation with all the electrons."}, "notes": ["A Bader charge is not an oxidation state: in a salt it's usually smaller, and in an alloy it also counts how the atoms share the space.", "Our own script averages the atoms' charges, and gives any maximum of the density on a bond between two like atoms of a non-metal or metalloid to those atoms.", "The values leave out spin–orbit coupling.", "The remaining notes are on the crystal's structure and ground state.", "The gap in r²SCAN+rVV10 is typically 20 to 30% too narrow, by our tests."], "values": {"mean_charges_e": {"Tl": 0.6, "La": 1.9, "Sc": 1.88, "S": -1.25}, "mean_basin_volumes_Å3": {"Tl": 30.3, "La": 21.1, "Sc": 10.6, "S": 29.6}}, "structure": {"cell": {"a": 7.111, "b": 12.267, "c": 7.735, "beta": 107.66}, "sites": [["Tl", "2a", 0, 0, 0], ["Tl", "4g", 0, 0.3309, 0], ["La", "4h", 0, 0.1665, 0.5], ["Sc", "2d", 0, 0.5, 0.5], ["S", "4i", 0.2613, 0, 0.7079], ["S", "8j", 0.22, 0.3468, 0.6991]], "relaxed_in": "r²SCAN+rVV10", "starting_structure": "a calculated one from the Alexandria database"}, "ground_state": {"method": "r²SCAN+rVV10", "program": "our DFT code", "energy_above_hull_meV_per_atom": 32, "magnetic_order": "none"}, "run_times": {"this_property": ["Our DFT code, r²SCAN+rVV10 single point with Bader charges (12 atoms, 135 k-points): 15 s on 16 vCPUs (Intel Xeon)."]}}